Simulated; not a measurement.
{"formula": "Ti2MnPd", "space_group": "P4/mmm", "property": "relaxed structure and formation energy", "method": {"name": "r²SCAN", "program": "dft", "known_error": "On alloys and other crystals with few anions or none in our tests, it missed measured formation enthalpies by 0.05 eV per atom and volumes by 1.5% on average. Its competing phases and elements may have used any of our builds. Put on one zero, their energies agreed within 0.13 meV per atom in nine of ten, but about one magnetic run in fifty ended in another state."}, "notes": ["A learned potential took the relaxation's first steps, and DFT finished it. No distortion of lower symmetry was looked for, except any that an order of spins or orbitals brings, so the crystal may be unstable against one.", "The hull is built from a list of measured and predicted phases of these elements, in the same method. Most of those were relaxed by a learned potential and then loosely by DFT, which in a few left the potential's cell as it was.", "In our tests the cohesive energies of 22 transition metals missed by 0.4 eV per atom on average, and a compound carries its elements' errors in proportion.", "The states at the Fermi level are averaged over about 0.1 eV.", "The formation energy is relative to ω-Ti (lower in r²SCAN than its usual form), antiferromagnetic δ-Mn (lower in r²SCAN than its usual form) and fcc Pd (ferromagnetic in r²SCAN, unlike the real metal; the moments lower that metal by about 10 meV per Pd atom)."], "values": {"formation_energy_eV_per_atom": -0.393, "energy_above_hull_meV_per_atom": 0, "cohesive_energy_eV_per_atom": 4.57, "band_gap_eV": 0.0, "states_at_fermi_level_per_eV_per_atom": 0.81, "unenhanced_sommerfeld_coefficient_mJ_per_K2_per_mol_of_atoms": 1.91, "density_g_per_cm3": 7.5, "volume_Å3_per_atom": 14.22, "magnetic_order": "none", "dimensions_of_bonding": 3, "is_polar": false, "nearest_neighbours_Å": {"Ti–Mn": 2.56, "Ti–Pd": 2.73}, "neighbours": {"Ti": "4 Mn at 2.56 Å, 4 Pd at 2.73 Å and 6 Ti (1 at 2.81, 4 at 3.03 and 1 at 3.39 Å)", "Mn": "8 Ti at 2.56 Å, 4 Mn at 3.03 Å and 2 Pd at 3.10 Å", "Pd": "8 Ti at 2.73 Å, 4 Pd at 3.03 Å and 2 Mn at 3.10 Å"}, "lowest_mixture_of_other_formulas": [{"formula": "Ti3Mn2Pd", "space_group": "P4/mmm", "share_of_atoms": 0.6, "formation_energy_eV_per_atom": -0.32, "structure_is_from": "OQMD"}, {"formula": "Ti2Pd", "space_group": "I4/mmm", "share_of_atoms": 0.3, "formation_energy_eV_per_atom": -0.453, "structure_is_from": "the Materials Project"}, {"formula": "MnPd", "space_group": "P4/mmm", "share_of_atoms": 0.1, "formation_energy_eV_per_atom": -0.544, "structure_is_from": "the Materials Project"}], "energy_above_that_mixture_meV_per_atom": -10}, "structure": {"cell": {"a": 3.028, "c": 6.206}, "sites": [["Ti", "2g", 0, 0, 0.2265], ["Mn", "1c", 0.5, 0.5, 0], ["Pd", "1d", 0.5, 0.5, 0.5]], "relaxed_in": "r²SCAN", "before_relaxation": {"source": "a calculated one from the Open Quantum Materials Database", "space_group": "P4/mmm", "cell": {"a": 3.02, "c": 6.275}, "sites": [["Ti", "2g", 0, 0, 0.2248], ["Mn", "1c", 0.5, 0.5, 0], ["Pd", "1d", 0.5, 0.5, 0.5]]}}, "notes_on_the_results": {"notes": ["Learned potentials relaxed some other structures of this formula and put them higher, and DFT didn't calculate them. The nearest is in space group Fm-3m, and is estimated to lie about 100 meV per atom higher.", "The relaxed crystal is itself among the listed phases, one from OQMD.", "No lower state came from starting with parallel or opposed spins. The first, coarse run had moments, which died in the relaxation."]}, "run_times": {"relaxation_and_ground_state": ["The learned potential PET-OMat, first guess at the structure, which DFT may not use (4 atoms): 6 s on 4 vCPUs (AMD EPYC).", "r²SCAN single point, 19 runs: from 3 s (4 atoms, 512 k-points, light settings) to 43 s (16 atoms, 128 k-points, spin-polarised, light settings) on 4 vCPUs, summing to 4.6 min.", "r²SCAN relaxation, 3 runs (4 atoms, spin-polarised): from 26 s (648 k-points, 6 steps) to 33 s (576 k-points, 11 steps) on 4 vCPUs (Intel Xeon), summing to 85 s.", "r²SCAN relaxation, 3 runs (4 atoms, 3,584 k-points): from 10 s (6 steps) to 26 s (spin-polarised, 7 steps) on 16 vCPUs, summing to 51 s.", "r²SCAN single point, 6 runs (spin-polarised, light settings): from 8 s (4 atoms, 486 k-points) to 7.5 min (8 atoms, 256 k-points) on 4 vCPUs, summing to 9.1 min.", "r²SCAN single point with band energies (4 atoms, 810 k-points, bands at 325 k-points): 12 s on 4 vCPUs (Intel Xeon).", "Together these used 75 vCPU-minutes."]}}